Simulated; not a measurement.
{"formula": "U2Pt2In", "space_group": "P4/mbm", "property": "a calculation that gave no result", "of": {"calculation": "a slab", "settings": {"faces": 3, "most_electrons": 2100, "hybrid_electrons": 1200, "states": true, "thickness": 12, "hybrid": false}, "face": "(1 0 0)", "cut": "1 of 2"}, "method": {"name": "a slab, for the crystal as relaxed in r²SCAN", "program": "dft"}, "notes": ["The remaining notes are on the crystal's structure and ground state.", "A partly filled 5f shell has several states in r²SCAN, and a calculation can end in one that is up to 0.1 eV per atom above the lowest, with another gap and another ranking of the magnetic orders. In our tests, r²SCAN's volumes for metals with moments on uranium ran from 4% too small to 7% too large.", "DFT can miss strong correlation in the 5f bands of uranium, so the real states at the Fermi level may be quite different.", "r²SCAN can give a metal moments that are too large, or that the real one lacks, and can choose the wrong order."], "caution": "Some of these results are doubtful; see the notes after them.", "structure": {"cell": {"a": 7.784, "c": 3.733}, "sites": [["U", "4g", 0.1721, 0.6721, 0], ["Pt", "4h", 0.3689, 0.8689, 0.5], ["In", "2b", 0, 0, 0.5]], "relaxed_in": "r²SCAN", "starting_structure": "a calculated one from the Materials Project"}, "ground_state": {"method": "r²SCAN", "program": "dft", "energy_above_hull_meV_per_atom": 0, "magnetic_order": "antiferromagnetic"}, "notes_on_the_results": {"notes": ["Those differ slightly, which adds to the error of any difference between the runs, and can by itself fail a check.", "The slab of (1 0 0) gave no values. A run needed more time or memory than it was given.", "The remaining notes are on the crystal's structure and ground state.", "The ground state's moments on uranium are the spins alone, without the orbital moments that spin–orbit coupling brings. The real moments on uranium, and their order, may be quite different, and in many such metals they vanish.", "In its magnetic order, a distortion shifts atoms by up to 0.01 Å, which is averaged out in the structure that is given."]}, "run_times": {"this_calculation": ["The learned potential PET-OMat, first guess at the structure, which DFT may not use (20 atoms): 7 s on 4 vCPUs (AMD EPYC).", "The learned potential PET-OMat, screening and relaxations of candidate slabs, 3 runs (at most 96 atoms): from 84 s (1 face) to 3.2 min (8 faces) on 16 vCPUs (AMD EPYC), summing to 6.3 min.", "r²SCAN relaxation in a fixed cell, 2 runs (40 atoms, 20 k-points, spin-polarised, cell with vacuum, 6 steps): 10 to 11 min each on 16 vCPUs (AMD EPYC).", "r²SCAN single point, 4 runs (spin-polarised): from 4.7 min (20 atoms, 546 k-points) to 12 min (40 atoms, 40 k-points, cell with vacuum) on 16 vCPUs (AMD EPYC), summing to 31 min.", "r²SCAN relaxation in a fixed cell, with its SCF unconverged, 4 runs (40 atoms, spin-polarised, cell with vacuum): from 16 min (25 k-points) to 71 min (20 k-points) on 16 vCPUs, summing to 2.9 h.", "r²SCAN relaxation in a fixed cell, with its SCF unconverged, 2 runs (80 atoms, 15 k-points, spin-polarised, cell with vacuum): 18 to 34 min each on 32 vCPUs (AMD EPYC).", "r²SCAN relaxation in a fixed cell, unfinished (40 atoms, 25 k-points, spin-polarised, cell with vacuum): 5.0 h on 32 vCPUs (AMD EPYC).", "r²SCAN relaxation in a fixed cell, out of memory, 2 runs (spin-polarised, cell with vacuum): 3 s (40 atoms, 20 k-points) and 5 s (80 atoms, 15 k-points) on 32 vCPUs (AMD EPYC).", "r²SCAN relaxation in a fixed cell (40 atoms, 20 k-points, spin-polarised, cell with vacuum, 5 steps): 3.8 h on 32 vCPUs (Intel Xeon).", "r²SCAN single point, with its SCF unconverged (40 atoms, 40 k-points, spin-polarised, cell with vacuum): 71 min on 16 vCPUs (AMD EPYC).", "r²SCAN single point (40 atoms, 40 k-points, spin-polarised, cell with vacuum): 2.9 h on 32 vCPUs (Intel Xeon).", "Together these used 483 vCPU-hours."]}}